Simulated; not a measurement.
{"formula": "CoHPO3·H2O", "space_group": "Pca2_1", "property": "band gap", "method": {"name": "HSE06, without phonons or spin–orbit coupling", "program": "dft", "known_error": "In our tests on 44 magnetic insulators of 3d metals, HSE06 missed the measured gap, mostly an edge of absorption, by 0.7 eV on average, and was usually too wide."}, "notes": ["HSE06's band edges were sought on its k-mesh, at points where the ground state's bands lie at or near their edges, and where its own levels pointed to a narrower gap. So a place that symmetry doesn't fix is usually taken from those bands, and is only rough.", "Excitations within a partly filled d shell can absorb light far below this gap.", "Coordinates of k are in the reciprocal axes of the conventional cell.", "The remaining notes are on the crystal's structure and ground state.", "r²SCAN+U+rVV10 can choose the wrong magnetic order, or give one to a crystal that really has none."], "caution": "The crystal's structure or ground state is in some doubt; see the notes after the results.", "values": {"band_gap_eV": 4.59, "gap_type": "indirect", "valence_top_at": "near k = (0.5, 0.11, 0.41)", "conduction_bottom_at": "zone-boundary point k = (0, 0.5, 0)", "least_direct_gap_eV": 4.65, "least_direct_gap_at": "Γ", "sizes_of_the_largest_moments_within_atomic_spheres_μB": {"Co": 2.65}}, "structure": {"cell": {"a": 8.97, "b": 7.781, "c": 10.087}, "sites": [["Co", "4a", 0.0944, 0.1257, 0], ["Co", "4a", 0.0925, 0.1315, 0.3557], ["H", "4a", 0.0139, 0.7323, 0.1783], ["H", "4a", 0.044, 0.5827, 0.5163], ["H", "4a", 0.0641, 0.4011, 0.2109], ["H", "4a", 0.1307, 0.4686, 0.0059], ["H", "4a", 0.1368, 0.4576, 0.3493], ["H", "4a", 0.2207, 0.742, 0.7594], ["P", "4a", 0.0918, 0.1359, 0.6772], ["P", "4a", 0.2471, 0.7664, 0.8953], ["O", "4a", 0.0068, 0.9625, 0.6757], ["O", "4a", 0.0573, 0.387, 0.0457], ["O", "4a", 0.0596, 0.3857, 0.308], ["O", "4a", 0.1105, 0.8747, 0.4048], ["O", "4a", 0.1126, 0.8646, 0.9511], ["O", "4a", 0.1858, 0.1568, 0.8031], ["O", "4a", 0.1861, 0.1644, 0.5524], ["O", "4a", 0.23, 0.5909, 0.4589]], "relaxed_in": "r²SCAN+U+rVV10 (U = 2.3 eV on Co)", "starting_structure": "a measured one from the Crystallography Open Database"}, "ground_state": {"method": "r²SCAN+U+rVV10", "program": "dft", "energy_above_hull_meV_per_atom": 11, "band_gap_eV": 3.48, "magnetic_order": "antiferromagnetic"}, "notes_on_the_results": {"notes": ["The remaining notes are on the crystal's structure and ground state.", "The lowest calculated mixture of competing phases rests on the fitted energy of Co, with which that metal's compounds are usually off by 0.1 eV for each of its atoms, and seldom by over 0.3. Alloys and other metal-rich compounds of Co are left out in r²SCAN+U+rVV10, and one of them might lower the mixture."]}, "run_times": {"this_property": ["HSE06 single point with band energies (72 atoms, 8 k-points, bands at 7 k-points, spin-polarised): 2.6 min on 32 vCPUs (AMD EPYC)."]}}